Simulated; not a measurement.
{"formula": "YRhAgAu", "space_group": "Pmmm", "property": "relaxed structure and formation energy", "method": {"name": "r²SCAN", "program": "dft", "known_error": "On alloys and other crystals with few anions or none in our tests, it missed measured formation enthalpies by 0.05 eV per atom and volumes by 1.5% on average. Its competing phases and elements may have used any of our builds. Put on one zero, their energies agreed within 0.13 meV per atom in nine of ten, but about one magnetic run in fifty ended in another state."}, "notes": ["A learned potential took the relaxation's first steps, and DFT finished it. No distortion of lower symmetry was looked for, except any that an order of spins or orbitals brings, so the crystal may be unstable against one.", "The values with spin–orbit coupling rest on a further run, with no atom moved. All the others leave it out.", "The hull is built from a list of measured and predicted phases of these elements, in the same method. Most of those were relaxed by a learned potential and then loosely by DFT, which in a few left the potential's cell as it was.", "In our tests the cohesive energies of 22 transition metals missed by 0.4 eV per atom on average, and a compound carries its elements' errors in proportion.", "The states at the Fermi level are averaged over about 0.1 eV.", "The formation energy is relative to hcp Y (ferromagnetic in r²SCAN, unlike the real metal; the moments lower that metal by about 40 meV per Y atom), fcc Rh, fcc Ag and fcc Au.", "Our list of phases has no other structure of this formula, so none was compared."], "structure": {"cell": {"a": 4.002, "b": 4.095, "c": 4.428}, "sites": [["Y", "1a", 0, 0, 0], ["Rh", "1f", 0.5, 0.5, 0], ["Ag", "1g", 0, 0.5, 0.5], ["Au", "1d", 0.5, 0, 0.5]], "relaxed_in": "r²SCAN", "before_relaxation": {"source": "a calculated one from the Alexandria database", "space_group": "Pmmm", "cell": {"a": 4.05, "b": 4.126, "c": 4.468}, "sites": [["Y", "1a", 0, 0, 0], ["Rh", "1f", 0.5, 0.5, 0], ["Ag", "1g", 0, 0.5, 0.5], ["Au", "1d", 0.5, 0, 0.5]]}}, "values": {"formation_energy_eV_per_atom": -0.577, "energy_above_hull_meV_per_atom": 58, "cohesive_energy_eV_per_atom": 4.54, "band_gap_eV": 0.0, "states_at_fermi_level_per_eV_per_atom": 0.11, "unenhanced_sommerfeld_coefficient_mJ_per_K2_per_mol_of_atoms": 0.26, "density_g_per_cm3": 11.36, "volume_Å3_per_atom": 18.14, "magnetic_order": "none", "formation_energy_with_spin_orbit_eV_per_atom": -0.586, "band_gap_with_spin_orbit_eV": 0.0, "states_at_fermi_level_with_spin_orbit_per_eV_per_atom": 0.11, "dimensions_of_bonding": 3, "is_polar": false, "nearest_neighbours_Å": {"Ag–Au": 2.86, "Y–Rh": 2.86}, "neighbours": {"Y": "4 Rh at 2.86 Å, 4 Au at 2.98 Å and 4 Ag at 3.02 Å [cuboctahedron]", "Rh": "4 Y at 2.86 Å, 4 Ag at 2.98 Å and 4 Au at 3.02 Å [cuboctahedron]", "Ag": "4 Au at 2.86 Å, 4 Rh at 2.98 Å and 4 Y at 3.02 Å [cuboctahedron]", "Au": "4 Ag at 2.86 Å, 4 Y at 2.98 Å and 4 Rh at 3.02 Å [cuboctahedron]"}, "lowest_mixture_of_other_formulas": [{"formula": "YAu2", "space_group": "I4/mmm", "share_of_atoms": 0.375, "formation_energy_eV_per_atom": -0.919, "structure_is_from": "the Materials Project"}, {"formula": "YRh2", "space_group": "Fd-3m", "share_of_atoms": 0.375, "formation_energy_eV_per_atom": -0.774, "structure_is_from": "the Materials Project"}, {"formula": "Ag", "share_of_atoms": 0.25}], "energy_above_that_mixture_meV_per_atom": 58}, "notes_on_the_results": {"notes": ["No lower state came from starting with parallel spins."]}, "run_times": {"relaxation_and_ground_state": ["The learned potential PET-MAD, first guess at the structure, which DFT may not use (4 atoms): 13 s on 4 vCPUs (AMD EPYC).", "r²SCAN single point, 4 runs (4 atoms): from 6 s (432 k-points, light settings) to 11 s (432 k-points, spin-polarised, light settings) on 4 vCPUs, summing to 35 s.", "r²SCAN relaxation (4 atoms, 504 k-points, 5 steps): 14 s on 4 vCPUs (AMD EPYC).", "r²SCAN relaxation (4 atoms, 2,904 k-points, 5 steps): 21 s on 16 vCPUs (AMD EPYC).", "r²SCAN single point with band energies (4 atoms, 588 k-points, bands at 485 k-points): 13 s on 4 vCPUs (AMD EPYC).", "r²SCAN single point with density of states (4 atoms, 2,000 k-points): 21 s on 4 vCPUs (Intel Xeon).", "r²SCAN+SOC single point with density of states (4 atoms, 2,000 k-points): 31 s on 16 vCPUs (AMD EPYC).", "Together these used 20 vCPU-minutes."]}}